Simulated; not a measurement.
{"formula": "CoSn2O5", "space_group": "Cmcm", "property": "lattice thermal conductivity", "of": {"temperature_K": 300}, "method": {"name": "the phonons' Boltzmann equation with three-phonon, four-phonon and isotope scattering but none by spins, and wave-like tunnelling between branches, on forces from r²SCAN+U", "program": "The DFT code, phono3py 4.13 and FourPhonon 1.3, with our own scripts for the force constants", "known_error": "In our test of r²SCAN near 300 K on 44 crystals that are bonded in three dimensions, it lay typically 13% above single crystals' measured values and 50% above polycrystals', and one in ten was off by a factor of 2. None of those was a metal or a magnet, or held hydrogen."}, "notes": ["The crystal is taken as perfectly ordered, and any mixing of its elements on one kind of site, as in a solid solution, would usually lower the conductivity, and greatly if their masses differ widely.", "The conductivity is a mean over directions, for the perfect lattice as it is at 0 K, whether or not that survives to this temperature.", "The force constants were fitted to the forces in 46 randomly displaced supercells, with Born charges found by perturbation theory with PBEsol+U, on the crystal as relaxed in that, with a U of 3.32 eV on Co.", "The strongest bonds set the cubic forces' share, which says little of a loosely held atom.", "The carriers' medians are weighted by the heat that each mode carries, and that of the free path needn't be the product of the other two. These medians follow whichever modes still carry the heat, so more scattering can raise them.", "Branches are counted from the lowest at each wavevector.", "The phonons' mesh has 550 wavevectors, and a listed mode's share of the heat is that of all its equivalent wavevectors together. The modes nearest Γ also stand for the longer waves that the mesh misses, so their shares, and those of the lowest frequencies, depend on the mesh.", "Tunnelling between branches is in the conductivity, and is left out of the shares of the heat and of the medians.", "An element's sites are numbered in the order in which the structure lists them.", "The heat capacity and the diffusivity too are the vibrations' alone.", "Wavevectors q are in the reciprocal axes of the conventional cell. After ≡ comes the shortest equivalent one.", "The values leave out spin–orbit coupling.", "The remaining notes are on the crystal's structure and ground state.", "In our tests on oxides, the gap in r²SCAN with a U missed measured ones by 0.5 eV on average, and was about as often too wide as too narrow.", "r²SCAN+U can choose the wrong magnetic order, or give one to a crystal that really has none."], "structure": {"cell": {"a": 3.937, "b": 10.351, "c": 10.255}, "sites": [["Co", "4c", 0, 0.1862, 0.25], ["Sn", "8f", 0, 0.1363, 0.5668], ["O", "4c", 0, 0.777, 0.25], ["O", "8f", 0, 0.0515, 0.1137], ["O", "8f", 0, 0.3059, 0.0628]], "relaxed_in": "r²SCAN+U (U = 2.3 eV on Co)", "starting_structure": "a calculated one from the Open Quantum Materials Database"}, "values": {"conductivity_W_per_m_K": 7.2, "conductivity_by_axis_W_per_m_K": {"a": 7.1, "b": 7.2, "c": 7.3}, "isotopically_pure_conductivity_W_per_m_K": 7.3, "conductivity_in_100_nm_grains_W_per_m_K": 4.4, "conductivity_by_axis_within_one_100_nm_grain_W_per_m_K": {"a": 4.5, "b": 4.2, "c": 4.7}, "frequency_below_which_heat_is_carried_in_100_nm_grains_cm-1": {"50%": 83, "90%": 292}, "percent_of_heat_by_the_lowest_three_branches_in_100_nm_grains": 58, "lattice_thermal_diffusivity_mm2_per_s": 3.0, "isochoric_heat_capacity_MJ_per_m3_K": 2.43, "heat_carriers": {"median_free_path_nm": 56, "median_speed_km_per_s": 3.0, "median_lifetime_ps": 14, "percent_of_heat_capacity_that_carries_half_the_heat": 0.68}, "frequency_below_which_heat_is_carried_cm-1": {"50%": 59, "90%": 190}, "percent_of_heat_by_frequency_cm-1": {"0 to 50": 42, "50 to 100": 36, "100 to 150": 7, "150 to 200": 6, "200 to 250": 2, "250 to 300": 1, "300 to 350": 1, "350 to 400": 1, "over 400": 4}, "percent_of_heat_by_branch": {"1": 30, "2": 22, "3": 21, "4": 6, "5": 4, "6": 1, "7 to 48": 17}, "modes_that_carry_the_most_heat": [{"branch": 1, "at": "q = (1/11, 0, 0)", "equivalent_wavevectors": 2, "frequency_cm-1": 18, "speed_km_per_s": 2.6, "lifetime_ps": 250, "percent_of_heat": 3.8}, {"branch": 3, "at": "q = (0, 1/5, 0)", "equivalent_wavevectors": 2, "frequency_cm-1": 43, "speed_km_per_s": 6.7, "lifetime_ps": 47, "percent_of_heat": 3.7}, {"branch": 2, "at": "q = (0, 1/5, 1/5)", "equivalent_wavevectors": 4, "frequency_cm-1": 35, "speed_km_per_s": 3.7, "lifetime_ps": 75, "percent_of_heat": 3.3}, {"branch": 1, "at": "q = (0, 1/5, 0)", "equivalent_wavevectors": 2, "frequency_cm-1": 15, "speed_km_per_s": 2.3, "lifetime_ps": 340, "percent_of_heat": 3.3}, {"branch": 1, "at": "q = (0, 0, 1/5)", "equivalent_wavevectors": 2, "frequency_cm-1": 21, "speed_km_per_s": 3.3, "lifetime_ps": 120, "percent_of_heat": 2.4}, {"branch": 1, "at": "q = (0, 1/5, 1/5)", "equivalent_wavevectors": 4, "frequency_cm-1": 26, "speed_km_per_s": 3.0, "lifetime_ps": 79, "percent_of_heat": 2.2}, {"branch": 3, "at": "q = (1/11, 1/5, 0)", "equivalent_wavevectors": 4, "frequency_cm-1": 61, "speed_km_per_s": 5.9, "lifetime_ps": 17, "percent_of_heat": 2.0}, {"branch": 3, "at": "q = (1/11, 0, 0)", "equivalent_wavevectors": 2, "frequency_cm-1": 49, "speed_km_per_s": 6.2, "lifetime_ps": 23, "percent_of_heat": 1.9}], "heat_capacity_weighted_anharmonic_linewidth_percent_of_frequency": 2.7, "cubic_forces_at_classical_thermal_displacements_percent_of_harmonic": 14, "four_phonon_percent_of_heat_carrying_phonons_scattering": 11, "tunnelling_percent_of_conductivity": 5}, "ground_state": {"method": "r²SCAN+U", "program": "dft", "energy_above_hull_meV_per_atom": 49, "magnetic_order": "antiferromagnetic"}, "notes_on_the_results": {"notes": ["The forces are those of the antiferromagnetic state that was calculated, at 0 K. Its spins or orbitals then have less symmetry than the crystal, so the fit averages the force constants over their domains, and misses the harmonic forces by 0.2%. Heat that the spins carry is left out, and so is their scattering of phonons. That scattering would lower the lattice's part, above all where the spins are disordered. In our test at 300 K, MnF₂, MnO and MnTe, and NiO and Fe₂O₃ with a U, came out at 0.7 to 1.4 times their measured conductivities, but Cr₂O₃ at 3.4 times.", "The conductivity would be 14% higher without four-phonon scattering, and unchanged in the relaxation-time approximation.", "Our own correction for the longest sound waves, which phono3py's mesh samples poorly, gives 15% of the conductivity.", "The grains' walls are taken to scatter every phonon. The conductivity in grains includes 0.39 W/(m K) of tunnelling, which was calculated again with the walls' scattering added to the modes' widths. The values by axis within one grain include tunnelling.", "Tunnelling isn't calculated again for the mean values without four-phonon scattering and with one isotope of each element, but is held at 0.39 W/(m K).", "By the fitted force constants, the lowest optical mode at Γ is 85 cm⁻¹, moving the atoms mostly along a, with 78% of its kinetic energy on Sn and 22% on O (14% on O2); and the lowest mode of the waves that double the cell, at the zone-boundary point q = (1, 0, 0) ≡ (0, 1, 0), is 52 cm⁻¹, moving the atoms mostly along a, with 64% of its kinetic energy on Sn, 19% on O and 17% on Co. A mode can be low because its atoms are heavy, so these shares needn't show which atom is held most loosely.", "A separate calculation of its harmonic spectrum, by frozen waves, found no imaginary mode at its own wavevectors."]}, "run_times": {"this_property": ["Drawing of randomly displaced supercells: 3 s on 4 vCPUs (AMD EPYC).", "r²SCAN+U single point, 50 runs (spin-polarised): from 51 s (128 atoms, 3 k-points) to 5.7 min (160 atoms, 12 k-points) on 16 vCPUs (AMD EPYC), summing to 1.9 h.", "PBEsol+U single point, 2 runs (32 atoms, 24 k-points, spin-polarised): 23 to 27 s each on 4 vCPUs (AMD EPYC).", "PBEsol+U single point, 2 runs (32 atoms, spin-polarised): 22 s (96 k-points) and 26 s (108 k-points) on 16 vCPUs (AMD EPYC).", "PBEsol+U search for the lowest filling of the orbitals (32 atoms, 6 k-points, spin-polarised, light settings): 59 s on 4 vCPUs (AMD EPYC).", "PBEsol+U relaxation, 2 runs (32 atoms, spin-polarised): 16 s (24 k-points, 6 steps) and 26 s (48 k-points, 2 steps) on 16 vCPUs (AMD EPYC).", "PBEsol+U single point with band energies, 3 runs (32 atoms, 108 k-points, spin-polarised): from 20 s (bands at 15 k-points) to 85 s (bands at 123 k-points) on 16 vCPUs (AMD EPYC), summing to 2.6 min.", "PBEsol+U DFPT permittivity and Born charges with their ground state (32 atoms, 63 k-points, further k-points of its own for the field's response, spin-polarised): 2.0 min on 16 vCPUs (AMD EPYC).", "phono3py and FourPhonon, phonon Boltzmann transport with three-phonon scattering and randomly sampled four-phonon processes, after a fit of force constants to given forces (16 atoms, 550 three-phonon q-points): 4.1 min on 16 vCPUs (Intel Xeon).", "Together these used 34 vCPU-hours."]}}